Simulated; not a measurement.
{"formula": "LaNi4Pd", "space_group": "Cmmm", "property": "relaxed structure and formation energy", "method": {"name": "r²SCAN", "program": "dft", "known_error": "On magnetic metals in our tests, it missed measured formation enthalpies by 0.08 eV per atom and volumes by 2% on average. Its competing phases and elements may have used one too. Put on one zero, their energies agreed within 0.13 meV per atom in nine of ten, but about one magnetic run in fifty ended in another state."}, "notes": ["A learned potential took the relaxation's first steps, and DFT finished it. No distortion of lower symmetry was looked for, except any that an order of spins or orbitals brings, so the crystal may be unstable against one.", "The hull is built from a list of measured and predicted phases of these elements, in the same method. Most of those were relaxed by a learned potential and then loosely by DFT, which in a few left the potential's cell as it was.", "In our tests the cohesive energies of 22 transition metals missed by 0.4 eV per atom on average, and a compound carries its elements' errors in proportion.", "The states at the Fermi level are averaged over about 0.1 eV.", "A label such as Ni1 counts that element's sites, in the structure's order.", "The formation energy is relative to double hcp La, ferromagnetic fcc Ni and fcc Pd (ferromagnetic in r²SCAN, unlike the real metal; the moments lower that metal by about 10 meV per Pd atom).", "Our list of phases has no other structure of this formula, so none was compared.", "r²SCAN can give a metal moments that are too large, or that the real one lacks, and can choose the wrong order."], "structure": {"cell": {"a": 4.872, "b": 9.166, "c": 4.001}, "sites": [["La", "2a", 0, 0, 0], ["Ni", "4f", 0.25, 0.25, 0.5], ["Ni", "4i", 0, 0.3116, 0], ["Pd", "2c", 0.5, 0, 0.5]], "relaxed_in": "r²SCAN", "before_relaxation": {"source": "a guess, made by putting other elements into another crystal's structure, and relaxing or resizing it with learned potentials", "space_group": "Cmmm", "cell": {"a": 4.884, "b": 9.109, "c": 4.005}, "sites": [["La", "2a", 0, 0, 0], ["Ni", "4f", 0.25, 0.25, 0.5], ["Ni", "4i", 0, 0.3121, 0], ["Pd", "2c", 0.5, 0, 0.5]]}}, "values": {"formation_energy_eV_per_atom": -0.325, "energy_above_hull_meV_per_atom": 14, "cohesive_energy_eV_per_atom": 4.77, "band_gap_eV": 0.0, "states_at_fermi_level_per_eV_per_atom": 0.77, "unenhanced_sommerfeld_coefficient_mJ_per_K2_per_mol_of_atoms": 1.81, "density_g_per_cm3": 8.93, "volume_Å3_per_atom": 14.89, "magnetic_order": "ferromagnetic", "kind_of_order_is_decided_in_this_method": true, "net_moment_μB_per_formula_unit": 1.66, "dimensions_of_bonding": 3, "is_polar": false, "nearest_neighbours_Å": {"Ni–Ni": 2.41, "Ni–Pd": 2.6, "La–Ni": 2.86}, "neighbours": {"La": "14 Ni (2 at 2.86, 4 at 2.99 and 8 at 3.28 Å), 4 Pd at 3.15 Å and 2 La at 4.00 Å", "Ni1": "6 Ni (4 at 2.41 and 2 at 2.44 Å), 2 Pd at 2.60 Å and 4 La at 3.28 Å [icosahedron]", "Ni2": "6 Ni (4 at 2.41 and 2 at 2.68 Å), 2 Pd at 2.64 Å and 3 La (1 at 2.86 and 2 at 2.99 Å)", "Pd": "8 Ni (4 at 2.60 and 4 at 2.64 Å) and 4 La at 3.15 Å"}, "lowest_mixture_of_other_formulas": [{"formula": "LaNi5", "space_group": "P6/mmm", "share_of_atoms": 0.667, "formation_energy_eV_per_atom": -0.235, "structure_is_from": "the Materials Project"}, {"formula": "LaPd3", "space_group": "Pm-3m", "share_of_atoms": 0.222, "formation_energy_eV_per_atom": -0.82, "structure_is_from": "the Materials Project"}, {"formula": "Ni", "share_of_atoms": 0.111}], "energy_above_that_mixture_meV_per_atom": 14}, "notes_on_the_results": {"notes": ["The relaxed crystal is itself among the listed phases, one built by analogy with a form of LaNi₄Pt."]}, "run_times": {"relaxation_and_ground_state": ["The learned potential PET-OMat, first guess at the structure, which DFT may not use (6 atoms): 8 s on 4 vCPUs (AMD EPYC).", "r²SCAN single point, 6 runs (6 atoms): from 7 s (504 k-points, light settings) to 43 s (960 k-points, spin-polarised) on 4 vCPUs (AMD EPYC), summing to 2.0 min.", "r²SCAN single point, 3 runs (12 atoms, spin-polarised, light settings): from 15 s (252 k-points) to 23 s (320 k-points) on 16 vCPUs (AMD EPYC), summing to 55 s.", "r²SCAN relaxation (6 atoms, 420 k-points, spin-polarised, 4 steps): 11 s on 16 vCPUs (AMD EPYC).", "r²SCAN single point, 3 runs (6 atoms, 504 k-points, spin-polarised, light settings): 49 s to 8.4 min each on 4 vCPUs (AMD EPYC), summing to 11 min.", "r²SCAN single point, 9 runs (12 atoms, spin-polarised): from 16 s (252 k-points, light settings) to 5.3 min (288 k-points, light settings) on 16 vCPUs (AMD EPYC), summing to 13 min.", "r²SCAN relaxation (12 atoms, 480 k-points, spin-polarised, 6 steps): 2.5 min on 16 vCPUs (AMD EPYC).", "r²SCAN single point with band energies (6 atoms, 960 k-points, bands at 393 k-points, spin-polarised): 21 s on 16 vCPUs (AMD EPYC).", "Together these used 5.4 vCPU-hours."]}}